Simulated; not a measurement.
{"formula": "YSc3Se6", "space_group": "P2_1/m", "property": "point defect", "of": {"defect": "Zr on Sc's site", "site": ["Sc", "2e", 0.7058, 0.25, 0.9802]}, "method": {"name": "DD-RSH-CAM supercell at one k-point, with the atoms held where r²SCAN left them after a search in PBEsol, and corrected for its size", "program": "VASP 6.6.1, with our DFT code for the band gap and the permittivities, and pydefect 0.10.1 for the correction", "known_error": "Seventeen donors' levels were 0.19 eV from measured ones on average, but the six deeper than 0.1 eV were 0.4 off and the worst 1.7."}, "notes": ["Charges from +1 to −1 were calculated, in a supercell of 60 atoms whose images lie 11.4 Å apart. There, at one mean-value k-point, away from Γ, VASP relaxed twelve defect structures with PBEsol, and then, with r²SCAN, the best at each charge that the defect held. A relaxation stops, often at its first step in the second functional, once it is predicted to gain under 4 meV more in the first or 8 meV in the second, and that gain is counted. One that runs out of steps may have up to 50 meV left. The size correction (after Kumagai and Oba) uses a static permittivity of 18 to 22 by axis. Of three sites it is on the one that is lowest at a charge of +1, by 0.19 and 0.34 eV in PBEsol. Its other charges were started only there, and on another site its levels may differ.", "Only the nearest neighbours are listed, so longer bonds may be left out.", "A shallow level's depth isn't the hybrid's own, since the model takes its mass and permittivity from the study in r²SCAN."], "caution": "Some of these results are doubtful; see the notes after them.", "structure": {"cell": {"a": 11.561, "b": 3.909, "c": 11.381, "beta": 112.37}, "sites": [["Y", "2e", 0.0491, 0.25, 0.2056], ["Sc", "2e", 0.1662, 0.25, 0.5957], ["Sc", "2e", 0.437, 0.25, 0.338], ["Sc", "2e", 0.7058, 0.25, 0.9802], ["Se", "2e", 0.1064, 0.25, 0.9684], ["Se", "2e", 0.3923, 0.25, 0.5616], ["Se", "2e", 0.4534, 0.25, 0.113], ["Se", "2e", 0.7418, 0.25, 0.757], ["Se", "2e", 0.7911, 0.25, 0.2385], ["Se", "2e", 0.9264, 0.25, 0.5878]], "relaxed_in": "r²SCAN", "starting_structure": "a calculated one from the Alexandria database"}, "values": {"host_band_gap_eV": 1.32, "stable_charges": [1, 0], "transition_levels": [{"charges": "+1/0", "above_valence_band_eV": 1.29, "below_conduction_band_eV": 0.03, "kind": "shallow donor"}]}, "ground_state": {"method": "r²SCAN", "program": "our DFT code", "energy_above_hull_meV_per_atom": 38, "magnetic_order": "none"}, "notes_on_the_results": {"notes": ["VASP then ran DD-RSH-CAM on two of the defect's structures and on the perfect cell, with the atoms held. Those are the states that were stable in r²SCAN or might become so, with any other spin that lay lowest in PBEsol but that neither of the two could hold, and the hybrid hasn't tested any other charge. The valence-band top is the perfect cell's highest level, moved by r²SCAN's step from its k-point to the true top, and the gap of 1.3 eV is DD-RSH-CAM's by our DFT code. DD-RSH-CAM's share of exact exchange falls from 100% at short range to 12% at long range, which is the inverse of the crystal's electronic permittivity, and is half way between at 0.4 Å.", "As the Fermi level rises through the gap, the defect's charge goes from +1 to 0. (+1/0) is shallow: no deeper state of its electron was found, and a hydrogen-like model with a calculated band mass of 0.8 free-electron masses binds it by roughly 0.028 eV. No negative state was found to be stable in the gap.", "Counting from the valence-band top, the study from r²SCAN's energies, in HSE06's gap of 1.2 eV, has (+1/0) shallow, about 0.028 eV from the conduction-band bottom by a hydrogen-like model.", "At a charge of +1, it has 6 Se at 2.59 to 2.86 Å, where Sc had 6 Se at 2.62 to 2.81 Å.", "In DD-RSH-CAM some of the charge is in a band at a charge of 0, so that state is left out.", "Where Zr has a partly filled d or f shell, its levels are less sure, since its structures and spins come from semilocal functionals, and a hybrid too can misplace such a shell. At a charge of −1 the extra electrons spread widely from each of the search's usual starting structures that settled in PBEsol, whose conduction band lies too low. So four distorted starting structures were relaxed again at a k-point where that band lies 0.47 eV higher. None gave a settled structure with those electrons localised in the gap. A DX centre isn't ruled out.", "These further numbers aren't settled. A state at a charge of 0 isn't counted, since some of the charge is in a band. If it is counted, then by DD-RSH-CAM's own states, at +1 and 0, (+1/0) lies 0.02 eV inside the conduction band. The energy of so spread an electron depends on the cell. At its one k-point, the perfect crystal's lowest empty level lies 0.35 eV above the conduction-band bottom, and the electron gains up to 0.19 eV by exchange with itself.", "The remaining notes are on the crystal's structure and ground state.", "At its size, the gap in r²SCAN is typically 20 to 40% too narrow, by our tests, and can be under half the real one."]}, "run_times": {"this_property": ["Our DFT code, r²SCAN DFPT permittivity and Born charges with their ground state (20 atoms, 90 k-points, further k-points of its own for the field's response): 3.4 min on 16 vCPUs (Intel Xeon).", "Our DFT code, RPA@r²SCAN dielectric matrix at one q-point with its ground state (20 atoms, 2 k-points, 1,984 empty bands, 150 eV screening cutoff): 2.4 min on 16 vCPUs (Intel Xeon).", "Our DFT code, DD-RSH-CAM single point (20 atoms, 48 k-points): 5.4 min on 32 vCPUs (Intel Xeon).", "Our DFT code, r²SCAN single point (20 atoms, 24 k-points): 44 s on 4 vCPUs (Intel Xeon).", "Our DFT code, HSE06 single point (20 atoms, 48 k-points): 3.9 min on 32 vCPUs (Intel Xeon).", "Our DFT code, r²SCAN single point with band energies (20 atoms, 48 k-points, bands at 4 k-points): 11 s on 16 vCPUs (AMD EPYC).", "Our DFT code, r²SCAN DFPT Γ-point phonons, permittivity and Born charges with their ground state (20 atoms, 90 k-points, further k-points of its own for the field's response): 5.5 min on 16 vCPUs (AMD EPYC).", "pydefect, finite-size charge corrections, 12 runs: 2 to 3 s each on 4 vCPUs, summing to 25 s.", "Its runs, timed or not, include those on the perfect crystal, and the semilocal search for the defect's structures."]}}